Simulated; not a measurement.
{"formula": "ZrTe2Br2", "space_group": "C2/m", "property": "relaxed structure and formation energy", "method": {"name": "r²SCAN+rVV10", "program": "dft", "known_error": "On layered crystals in our tests, it missed measured formation enthalpies by 0.08 eV per atom and volumes by 1.9% on average. Its competing phases and elements may have used any of our builds. Put on one zero, their energies agreed within 0.13 meV per atom in nine of ten, but about one magnetic run in fifty ended in another state."}, "notes": ["A learned potential took the relaxation's first steps, and DFT finished it. No distortion of lower symmetry was looked for, except any that an order of spins or orbitals brings, so the crystal may be unstable against one.", "The values with spin–orbit coupling rest on a further run, with no atom moved. All the others leave it out.", "The hull is built from a list of measured and predicted phases of these elements, in the same method. Most of those were relaxed by a learned potential and then loosely by DFT, which in a few left the potential's cell as it was.", "In our tests the cohesive energies of 22 transition metals missed by 0.4 eV per atom on average, and a compound carries its elements' errors in proportion.", "A label such as Te1 counts that element's sites, in the structure's order.", "Our list of phases has no other structure of this formula, so none was compared."], "caution": "Some of these results are doubtful; see the notes after them.", "structure": {"cell": {"a": 6.956, "b": 13.037, "c": 7.446, "beta": 114.06}, "sites": [["Zr", "4g", 0, 0.1443, 0], ["Te", "4i", 0.1361, 0, 0.3476], ["Te", "4i", 0.3609, 0, 0.1261], ["Br", "8j", 0.2181, 0.2171, 0.767]], "relaxed_in": "r²SCAN+rVV10", "before_relaxation": {"source": "a calculated one, made by putting other elements into a structure from the Materials Project or the Crystallography Open Database and relaxing it with the learned potential PET-OMat", "space_group": "C2/m", "cell": {"a": 7.005, "b": 13.159, "c": 8.018, "beta": 111.39}, "sites": [["Zr", "4g", 0, 0.1441, 0], ["Te", "4i", 0.1132, 0, 0.3184], ["Te", "4i", 0.3518, 0, 0.1162], ["Br", "8j", 0.2276, 0.2173, 0.7875]]}}, "values": {"formation_energy_eV_per_atom": -1.099, "energy_above_hull_meV_per_atom": 30, "cohesive_energy_eV_per_atom": 3.89, "band_gap_eV": 0.34, "gap_is_direct": false, "least_direct_gap_eV": 0.42, "density_g_per_cm3": 5.45, "volume_Å3_per_atom": 30.83, "magnetic_order": "none", "formation_energy_with_spin_orbit_eV_per_atom": -1.094, "band_gap_with_spin_orbit_eV": 0.32, "least_direct_gap_with_spin_orbit_eV": 0.38, "dimensions_of_bonding": 2, "is_polar": false, "nearest_neighbours_Å": {"Te–Te": 2.7, "Zr–Br": 2.71}, "neighbours": {"Zr": "4 Br (2 at 2.71 and 2 at 2.89 Å) and 4 Te (2 at 2.97 and 2 at 3.02 Å)", "Te1": "1 Te at 2.70 Å and 2 Zr at 3.02 Å", "Te2": "2 Te at 2.70 and 3.20 Å and 2 Zr at 2.97 Å", "Br": "2 Zr at 2.71 and 2.89 Å (105° apart)"}, "shortest_distances_of_other_pairs_Å": {"Zr–Zr": 3.76}, "lowest_mixture_of_other_formulas": [{"formula": "ZrBr4", "space_group": "P2/c", "share_of_atoms": 0.5, "formation_energy_eV_per_atom": -1.582, "structure_is_by_analogy": true}, {"formula": "ZrTe5", "space_group": "Cmcm", "share_of_atoms": 0.3, "formation_energy_eV_per_atom": -0.573, "structure_is_from": "the Materials Project"}, {"formula": "ZrTe3", "space_group": "P2_1/m", "share_of_atoms": 0.2, "formation_energy_eV_per_atom": -0.831, "structure_is_from": "the Materials Project"}], "energy_above_that_mixture_meV_per_atom": 30}, "notes_on_the_results": {"notes": ["With a gap as narrow as this crystal's, r²SCAN+rVV10 can put the wrong valley lowest, as it does in Ge.", "Through its 4 Te and 4 Br, Zr shares a face with 1 Zr, and edges with 2 Zr.", "The strongest bonds, judged by their lengths, form layers, and the shortest contact between those is Te–Te at 3.50 Å.", "The formation energy is relative to ω-Zr (lower in r²SCAN+rVV10 than its usual form), trigonal Te and solid Br₂.", "No moments survive from a start with parallel spins.", "The band gap is indirect, from a point near k = (0.29, 0.95, −0.25) to a point near k = (0.51, 0.04, −0.49). At their nearest, the two edges' k-points lie 0.24 Å⁻¹ apart. The least direct gap lies at a point near k = (0.49, 0, −0.52). Here k is in the reciprocal axes of the conventional cell.", "Spin–orbit coupling changes the gap by at most a third, and on average narrows the direct gaps by under a third of the least one, so the bands are taken not to be inverted by it.", "In r²SCAN+rVV10, a gap as narrow as this crystal's is often half the real one, or less."]}, "run_times": {"relaxation_and_ground_state": ["The learned potential PET-MAD, first guess at the structure, which DFT may not use (10 atoms): 21 s on 4 vCPUs (AMD EPYC).", "r²SCAN+rVV10 single point, 5 runs (10 atoms): from 6 s (48 k-points, light settings) to 45 s (48 k-points, spin-polarised, light settings) on 4 vCPUs, summing to 2.1 min.", "r²SCAN+rVV10 relaxation, 2 runs (10 atoms): 9 s (4×4×4 k-mesh, 9 steps) and 10 s (120 k-points, 2 steps) on 16 vCPUs (AMD EPYC).", "r²SCAN+rVV10 single point with band energies, 3 runs (10 atoms, 80 k-points): from 15 s (bands at 147 k-points) to 18 s (bands at 80 k-points) on 16 vCPUs (Intel Xeon), summing to 49 s.", "r²SCAN+rVV10 single point with band energies (10 atoms, 80 k-points, bands at 15 k-points): 10 s on 4 vCPUs (AMD EPYC).", "r²SCAN+rVV10+SOC single point with band energies, 2 runs (10 atoms, 48 k-points): 14 s (bands at 14 k-points) and 21 s (with a search for the band edges over many further k-points) on 16 vCPUs (Intel Xeon).", "Together these used 38 vCPU-minutes."]}}